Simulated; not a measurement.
{"formula": "AlP", "crystal": "AlP", "space_group": "F-43m", "property": "how much a point defect lowers the lattice thermal conductivity", "of": {"defect": "Ta on Al's site", "site": "4a (0, 0, 0)", "charge": 0, "unpaired_electrons": 2, "guest's_distance_from_that_site_in_r²SCAN_Å": 0.0, "masses_amu": {"Ta": 180.9, "Al": 27.0}, "1e20_per_cm3_as_percent_of_the_atoms": 0.2}, "series": ["Defects on Al's site in AlP, at a charge of 0, as scatterers of heat", "Ta on Al's site in AlP, at each charge, as a scatterer of heat", "Ta on Al's site in different crystals, at a charge of 0, as a scatterer of heat"], "method": {"programs": "VASP 6.6.1 for the forces, phono3py 4.13 for three-phonon scattering and the Boltzmann equation, FourPhonon 1.3 for four-phonon scattering, and our own scripts for the sum over the three lowest branches, isotope scattering (by Tamura's formula), relaxations, force constants and T-matrix", "steps": ["The defect's spin and starting structure were taken from a separate search of ours in VASP, among several structures. By that search's energies in r²SCAN, set against HSE06's band edges, this is its stable charge for Fermi levels from 1.38 to 2.28 eV above the valence-band top, in a gap of 2.28 eV.", "It was relaxed in r²SCAN in supercells of 64 and 216 sites, and from r²SCAN's structure in HSE06 and in PBEsol in 64, each at that method's own lattice constants, with its spin held. Since one k-point can distort a defect in the small supercell, r²SCAN relaxed it there with 4 symmetric ones, and the force that one alone then leaves was taken out of the other two methods' relaxations. Its distances and stretching constants are given for the large supercell in r²SCAN, and for the small one in the other two. ", "In each of those, force constants were calculated for the guest and its first neighbours, and for any far-moved or spin-bearing atoms and their neighbours, by moves of ±0.02 Å, with symmetry used for equivalent atoms. In r²SCAN's small supercell that was done for the nearest 17 atoms, out to about the second neighbours, and every method takes the outer ones' part from there. HSE06 and PBEsol take the change from the small supercell to the large one from r²SCAN. Further out, to about 11 Å, the change in the force constants comes from the defect's strain and the pure crystal's third-order constants.", "Each phonon's rate of scattering is the T-matrix's, which holds to all orders for one defect in an endless crystal (after Mingo and others, 2010). It's averaged over the defect's orientations, multiplied by the concentration, and added to the phonon's other rates. A rate that is given for a frequency is a weighted mean over the phonons within about 12% of it, each scaled to it as the fourth power (or within about 20% and as the square, for the pure crystal's). So near a sharp resonance it can be far from the rate at that very frequency. Mass and bonds interfere, so their separate parts don't add up to the whole. A resonance here is a frequency at which one scattering channel's phase shift rises through an odd multiple of π/2, where that channel scatters as strongly as it can. It may be sharp or very broad, and is counted only if the shift goes on by at least 0.1π before it falls back. The shifts are found with the crystal's spectrum smoothed over about 0.2% of its highest frequency, so a resonance that needs a sharper feature of that spectrum, such as a flat band's edge, isn't counted. In 200 tests on coarser grids of frequencies and wavevectors, 96% gave the same result within 3%. In the others the lowest resonance moved by up to 60%, or was found on only one grid.", "The pure crystal was relaxed in each method, at 0 K and with no thermal expansion. HSE06's was relaxed in r²SCAN with the hybrid's change in the forces and stress added, as found in a supercell of 64 atoms.", "Its harmonic force constants come from moving each atom by ±0.02 Å, in r²SCAN in a supercell of 216 atoms. HSE06's and PBEsol's are those, plus the method's own difference from r²SCAN in 64 atoms. Each supercell has one k-point, away from Γ, and a cutoff of 420 eV. The dipoles' long-range part has VASP's Born charges in PBEsol, and the electronic permittivity in r²SCAN from our DFT code. It's multiplied by 1.00 in HSE06 and 0.90 in PBEsol, as fitted to their distant force constants.", "Its third- and fourth-order constants were fitted to the forces in small, randomly shaken supercells, in r²SCAN and in PBEsol. HSE06 has no fit of its own. It takes r²SCAN's, with the third order multiplied by 1.00, the ratio of the two methods' cubic forces in one shaken supercell.", "The conductivity is the lattice's alone, with three-phonon, four-phonon and natural isotope scattering, and is a mean over directions unless one is named. Relaxation times were summed over a mesh of 29,791 wavevectors, except in the three lowest branches, which our own script summed over 6,000 distinct ones that crowd towards Γ. There the three- and four-phonon rates are interpolated, with the three-phonon ones near Γ calculated on meshes two and four times as fine. For longer waves than were calculated, both are taken to fall as the square of the frequency. What the full solution of the Boltzmann equation adds to the relaxation times' result was taken from a mesh of 9,261 wavevectors, and the tunnelling between branches was added."], "known_error": "This method missed our pass mark against measurements at 300 K. For 11 impurities that give few free carriers, r²SCAN's added thermal resistivity is typically off by a factor of 1.6, either way, where the mark was 1.5. The worst three are off by 2.5 to 3, and the conductivity itself typically by 22%. Of 21 pairs of their samples that differ clearly, 15 are in the right order. A twelfth impurity gave no result. The change in the force constants is cut off beyond the nearest atoms, in every method alike. Against r²SCAN's own forces for a frozen sound wave, on ten dopants, that put the bonds' part of the scattering off by about 10% in the middle of the acoustic band, and by a typical factor of 1.5 (2.7 at worst) at the lowest frequencies tested, either way. Against published calculations of 12 defects, r²SCAN's added resistivity is within 40% for nine. For three shallow dopants it's about two to four times smaller than theirs, which we haven't explained."}, "results": {"r²SCAN": {"mean_conductivity_at_300_K_W_per_m_K": {"pure": 107, "1e17 per cm³": 106, "1e18 per cm³": 99.6, "1e19 per cm³": 78.7, "1e20 per cm³": 40.2, "1e21 per cm³": 12.3}, "defects_per_cm3_that_lower_it_by": {"a tenth": 1.6e+18, "half": 4.7e+19}, "with_1e20_defects_per_cm3": {"fall_at_300_K_percent": 63, "added_thermal_resistivity_at_300_K_m_K_per_kW": 16, "conductivity_at_300_K_with_part_of_the_scattering_W_per_m_K": {"the change of mass alone": 41.8, "the change of the bonds alone": 80.6}, "other_conductivities_W_per_m_K": {"at 200 K": {"pure": 195, "with_defects": 53.0}, "at 400 K": {"pure": 73.8, "with_defects": 32.8}, "at 600 K": {"pure": 44.3, "with_defects": 23.8}, "with boundaries that limit free paths to 20 nm, at 300 K": {"pure": 14.5, "with_defects": 10.9}, "with boundaries that limit free paths to 100 nm, at 300 K": {"pure": 37.5, "with_defects": 20.3}, "with boundaries that limit free paths to 1000 nm, at 300 K": {"pure": 76.3, "with_defects": 29.0}}, "below_which_half_of_the_heat_is_carried_by_relaxation_times_at_300_K": {"frequency_THz": {"pure": 3.4}, "free_path_nm": {"pure": 190}}, "mean_scattering_rates_of_phonons_at_300_K_per_ns": {"1 THz": {"by_the_defects": 1.7, "by_their_mass_alone": 1.6, "by_their_bonds_alone": 0.058, "in_the_pure_crystal": 2.7}, "1.5 THz": {"by_the_defects": 18, "by_their_mass_alone": 17, "by_their_bonds_alone": 0.32, "in_the_pure_crystal": 5.5}, "2 THz": {"by_the_defects": 300, "by_their_mass_alone": 240, "by_their_bonds_alone": 1.2, "in_the_pure_crystal": 6.9}, "3 THz": {"by_the_defects": 110, "by_their_mass_alone": 120, "by_their_bonds_alone": 10, "in_the_pure_crystal": 25}, "4 THz": {"by_the_defects": 91, "by_their_mass_alone": 68, "by_their_bonds_alone": 45, "in_the_pure_crystal": 40}, "6 THz": {"by_the_defects": 79, "by_their_mass_alone": 67, "by_their_bonds_alone": 34, "in_the_pure_crystal": 56}}}, "lowest_resonance": {"frequency_THz": 2.2}, "the_guest's_neighbours": [{"to": "4 P", "distance_Å": 2.44, "stretching_constant_eV_per_Å2": 9.5}], "Al's_neighbours_in_the_pure_crystal": [{"to": "4 P", "distance_Å": 2.37, "stretching_constant_eV_per_Å2": 6.3}], "principal_stiffnesses_against_moving_that_atom_alone_eV_per_Å2": {"Ta": [16.3, 16.3, 16.3], "Al in the pure crystal": [11.3, 11.3, 11.3]}}, "HSE06": {"mean_conductivity_at_300_K_W_per_m_K": {"pure": 107, "1e17 per cm³": 106, "1e18 per cm³": 98.8, "1e19 per cm³": 78.1, "1e20 per cm³": 40.4, "1e21 per cm³": 12.5}, "defects_per_cm3_that_lower_it_by": {"a tenth": 1.5e+18, "half": 4.8e+19}, "with_1e20_defects_per_cm3": {"fall_at_300_K_percent": 62, "added_thermal_resistivity_at_300_K_m_K_per_kW": 15, "conductivity_at_300_K_with_part_of_the_scattering_W_per_m_K": {"the change of mass alone": 41.7, "the change of the bonds alone": 78.1}, "other_conductivities_W_per_m_K": {"at 200 K": {"pure": 194, "with_defects": 53.3}, "at 400 K": {"pure": 73.2, "with_defects": 32.8}, "at 600 K": {"pure": 44.3, "with_defects": 23.9}, "with boundaries that limit free paths to 20 nm, at 300 K": {"pure": 14.3, "with_defects": 10.8}, "with boundaries that limit free paths to 100 nm, at 300 K": {"pure": 36.7, "with_defects": 20.3}, "with boundaries that limit free paths to 1000 nm, at 300 K": {"pure": 75.0, "with_defects": 29.0}}, "below_which_half_of_the_heat_is_carried_by_relaxation_times_at_300_K": {"frequency_THz": {"pure": 3.2}, "free_path_nm": {"pure": 220}}, "mean_scattering_rates_of_phonons_at_300_K_per_ns": {"1 THz": {"by_the_defects": 1.8, "by_their_mass_alone": 1.6, "by_their_bonds_alone": 0.069, "in_the_pure_crystal": 2.7}, "1.5 THz": {"by_the_defects": 22, "by_their_mass_alone": 17, "by_their_bonds_alone": 0.39, "in_the_pure_crystal": 5.5}, "2 THz": {"by_the_defects": 450, "by_their_mass_alone": 260, "by_their_bonds_alone": 1.4, "in_the_pure_crystal": 6.8}, "3 THz": {"by_the_defects": 89, "by_their_mass_alone": 110, "by_their_bonds_alone": 16, "in_the_pure_crystal": 24}, "4 THz": {"by_the_defects": 90, "by_their_mass_alone": 65, "by_their_bonds_alone": 65, "in_the_pure_crystal": 42}, "6 THz": {"by_the_defects": 77, "by_their_mass_alone": 65, "by_their_bonds_alone": 37, "in_the_pure_crystal": 55}}}, "lowest_resonance": {"frequency_THz": 2.1}, "the_guest's_neighbours": [{"to": "4 P", "distance_Å": 2.44, "stretching_constant_eV_per_Å2": 9.7}], "Al's_neighbours_in_the_pure_crystal": [{"to": "4 P", "distance_Å": 2.37, "stretching_constant_eV_per_Å2": 6.5}], "principal_stiffnesses_against_moving_that_atom_alone_eV_per_Å2": {"Ta": [16.2, 16.2, 16.2], "Al in the pure crystal": [11.4, 11.4, 11.4]}}, "PBEsol": {"mean_conductivity_at_300_K_W_per_m_K": {"pure": 84.3, "1e17 per cm³": 83.4, "1e18 per cm³": 77.9, "1e19 per cm³": 61.6, "1e20 per cm³": 33.6, "1e21 per cm³": 11.1}, "defects_per_cm3_that_lower_it_by": {"a tenth": 1.5e+18, "half": 5.2e+19}, "with_1e20_defects_per_cm3": {"fall_at_300_K_percent": 60, "added_thermal_resistivity_at_300_K_m_K_per_kW": 18, "conductivity_at_300_K_with_part_of_the_scattering_W_per_m_K": {"the change of mass alone": 35.4, "the change of the bonds alone": 63.2}, "other_conductivities_W_per_m_K": {"at 200 K": {"pure": 153, "with_defects": 45.4}, "at 400 K": {"pure": 57.6, "with_defects": 26.9}, "at 600 K": {"pure": 34.6, "with_defects": 19.2}, "with boundaries that limit free paths to 20 nm, at 300 K": {"pure": 12.0, "with_defects": 9.12}, "with boundaries that limit free paths to 100 nm, at 300 K": {"pure": 28.6, "with_defects": 16.4}, "with boundaries that limit free paths to 1000 nm, at 300 K": {"pure": 57.2, "with_defects": 23.4}}, "below_which_half_of_the_heat_is_carried_by_relaxation_times_at_300_K": {"frequency_THz": {"pure": 2.6}, "free_path_nm": {"pure": 310}}, "mean_scattering_rates_of_phonons_at_300_K_per_ns": {"1 THz": {"by_the_defects": 2.4, "by_their_mass_alone": 2.2, "by_their_bonds_alone": 0.1, "in_the_pure_crystal": 3.0}, "1.5 THz": {"by_the_defects": 38, "by_their_mass_alone": 29, "by_their_bonds_alone": 0.62, "in_the_pure_crystal": 6.0}, "2 THz": {"by_the_defects": 520, "by_their_mass_alone": 430, "by_their_bonds_alone": 2.5, "in_the_pure_crystal": 7.8}, "3 THz": {"by_the_defects": 82, "by_their_mass_alone": 70, "by_their_bonds_alone": 39, "in_the_pure_crystal": 37}, "4 THz": {"by_the_defects": 91, "by_their_mass_alone": 48, "by_their_bonds_alone": 76, "in_the_pure_crystal": 71}, "6 THz": {"by_the_defects": 66, "by_their_mass_alone": 45, "by_their_bonds_alone": 46, "in_the_pure_crystal": 87}}}, "lowest_resonance": {"frequency_THz": 2.0}, "the_guest's_neighbours": [{"to": "4 P", "distance_Å": 2.42, "stretching_constant_eV_per_Å2": 10.0}], "Al's_neighbours_in_the_pure_crystal": [{"to": "4 P", "distance_Å": 2.37, "stretching_constant_eV_per_Å2": 6.3}], "principal_stiffnesses_against_moving_that_atom_alone_eV_per_Å2": {"Ta": [16.4, 16.4, 16.4], "Al in the pure crystal": [10.8, 10.8, 10.8]}}}, "agreement": "At 300 K, 1e20 of these defects per cm³ lower the mean conductivity by 63% in r²SCAN, 62% in HSE06 and 60% in PBEsol. So the methods agree closely on the added resistivity, whose largest value is 1.16 times the smallest. Beside that of the Al that it replaces, the guest's mean stiffness is 44% higher in r²SCAN, 43% higher in HSE06 and 52% higher in PBEsol. In every method the change of mass alone scatters more than that of the bonds. The lowest resonance is at 2.2 THz in r²SCAN, 2.1 THz in HSE06 and 2.0 THz in PBEsol.", "structure": {"host": {"cell_in_Å": {"r²SCAN": {"a": 5.473}, "HSE06": {"a": 5.47}, "PBEsol": {"a": 5.471}}, "sites_in_r²SCAN": [["Al", "4a", 0.0, 0.0, 0.0], ["P", "4c", 0.25, 0.25, 0.25]], "starting_structure": "a measured one from the Crystallography Open Database"}, "the_guest's_place_in_r²SCAN_as_fractions_of_the_cell": [0.0, 0.0, 0.0], "nearby_atoms_in_r²SCAN_in_Å_from_the_guest_with_x_along_a_and_y_in_the_plane_of_a_and_b": [["Ta", 0.0, 0.0, 0.0], ["P", 1.41, 1.41, 1.41], ["P", -1.41, -1.41, 1.41], ["P", -1.41, 1.41, -1.41], ["P", 1.41, -1.41, -1.41], ["Al", 2.76, 2.76, 0.0], ["Al", -2.76, -2.76, 0.0], ["Al", -2.76, 0.0, -2.76], ["Al", 0.0, 2.76, -2.76], ["Al", 2.76, 0.0, 2.76], ["Al", 0.0, -2.76, 2.76], ["Al", 2.76, -2.76, 0.0], ["Al", 0.0, -2.76, -2.76], ["Al", 2.76, 0.0, -2.76], ["Al", -2.76, 2.76, 0.0], ["Al", -2.76, 0.0, 2.76], ["Al", 0.0, 2.76, 2.76]]}, "notes": {"on all the methods": ["These values are for this defect alone, spread at random, with no clusters or precipitates. The higher concentrations may be far more than the crystal can dissolve.", "Scattering by the defect's spin, or by its hopping between equivalent distortions, is left out.", "Spin–orbit coupling is left out.", "In r²SCAN, the added resistivity at 1e20 per cm³ changes by 0.15% without the finest mesh of wavevectors, by relaxation times, and by 1.7% if the second neighbours' own force constants come from the strain alone.", "The pure crystal's own force constants and scattering rates were calculated once beforehand, in 86 core-hours, which the runs below leave out."], "on PBEsol": ["Left free, it lost some of the symmetry of r²SCAN's structure in the small supercell, but gained only 2 meV by that. The single k-point lacks that symmetry too and is the likely cause, so it was relaxed again with the symmetry held, and that is the structure used."]}, "run_times": ["r²SCAN relaxation in VASP, 2 runs (64 to 216 atoms): 321 to 958 s each on 32 vCPUs (AMD EPYC, Intel Xeon).", "r²SCAN relaxation in VASP (64 atoms): 87 s on 16 vCPUs (AMD EPYC).", "r²SCAN force constants in VASP (64 atoms): 590 s on 16 vCPUs (AMD EPYC).", "the change in the force constants, and the supercell's stability, 4 runs: 1 to 3 s each on 4 vCPUs (AMD EPYC, Intel Xeon).", "r²SCAN force constants in VASP, 2 runs (216 atoms): 2,334 to 2,493 s each on 32 vCPUs (AMD EPYC, Intel Xeon).", "the T-matrix, and the Boltzmann equation in phono3py, 3 runs: 329 to 509 s each on 16 vCPUs (AMD EPYC, Intel Xeon).", "the scattering's phase shifts, for any resonances, 3 runs: 52 to 73 s each on 16 vCPUs (AMD EPYC).", "HSE06 relaxation in VASP (64 atoms): 414 s on 16 vCPUs (AMD EPYC).", "HSE06 single point, with the orbitals' phases, in VASP (64 atoms): 321 s on 16 vCPUs (AMD EPYC).", "HSE06 force constants in VASP, 2 runs (64 atoms): 1,094 to 1,918 s each on 16 vCPUs (AMD EPYC).", "PBEsol relaxation in VASP, 2 runs (64 atoms): 69 to 140 s each on 16 vCPUs (AMD EPYC, Intel Xeon).", "PBEsol force constants in VASP (64 atoms): 205 s on 16 vCPUs (Intel Xeon)."]}